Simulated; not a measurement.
{"material": "amorphous ZrO₂", "defect": "Co in place of Zr", "method": "These results are calculated by density functional theory, in the hybrid HSE06 unless a key names another functional. The film is modelled by 6 periodic cells, with no surface, which were chosen from 12 for a low energy and a wide gap. First the learned potential PET-MAD-S 1.6 quenched them from the melt at about 70 K/ps, with springs to keep hot anions from pairing. r²SCAN then aged each by keeping whichever of over 100 local disturbances lowered it, and r²SCAN+rVV10 relaxed it to zero stress. Plain r²SCAN then relaxed its atoms once more. Each site is a random Zr atom of a cell. The film only relaxes about the defect, and isn't melted or annealed with it, so an impurity that was there during growth may be bonded otherwise. Our plane-wave PAW DFT code relaxed each charge at fixed volume and spin, first in r²SCAN (500 eV) from distorted starts and from the neighbouring charges' structures, and then in HSE06 (450 eV) from the best of those, and at some sites also from the bond that two holes make in the cell with nothing added, at Γ. Spin–orbit coupling and zero-point motion are left out. Charged cells have Kumagai and Oba's correction, and vertical levels that of Gake et al., both in our own code, with the film's dielectric constants from perturbation theory in r²SCAN, at Γ in one to three of its cells. A carrier that is trapped away from the defect gets a point charge of its own, even in a neutral cell. Where such a neutral has one pair and no spin, the defect's point charge is shifted by the dipole of the ions' moves. With a distant carrier the correction is rough, and can be off by more than the error stated below.", "known_error": "In our tests, mostly on vacancies, H and main-group guests in oxides and nitrides, a site's thermodynamic level in HSE06 moved by 0.05 eV in VASP at the same structures (root mean square), by 0.2 in a cell four times as large, and by 0.2 with 60% more starts, which moved a mean of six sites by 0.1. Most hardly moved, and a few by 1 eV or more. Those starts moved HSE06's vertical levels by 0.4 eV, and formation energies in both HSE06 and r²SCAN by 0.2, apart from two sites in Si₃N₄. Where we compared them, HSE06's gaps of such cells lay from about 1.5 eV under measured ones (SiO₂ and AlN) to about 1 over (Nb₂O₅), so whether a level near an edge is in a real film's gap isn't settled.", "check_against_measurements": "In HSE06, eleven vertical levels in amorphous oxides were 0.9 eV from measured absorption, photoemission and detrapping energies (root mean square), which misses our bar of 0.6, though an absorption also has the attraction that these leave out. The error in a change was 1.2 eV, against 2.1 for predicting none. HSE06's thermodynamic levels in two silicate glasses failed against redox potentials in melts: under 80% of pairs were in order, and changes were worse than predicting none. A melt compensates each charge and these cells don't, and the errors follow the defect's charge, by about 1 eV for each unit.", "definitions": "A level is the Fermi level at which two relaxed charges are equal in energy, whatever barrier lies between them. A vertical level keeps the atoms of its first charge, and has no attraction between electron and hole. Each method's edges are its own highest filled and lowest empty levels of the same cell with nothing added. They can be tail states, and they and the film's own traps can lie on the miscoordinated atoms that a fast quench leaves. U is the level at which a charge gains an electron less that at which it loses one. It is given only at sites where every carrier is on or beside the defect, and the spin on the Co changes in both steps with no bond between anions made or broken, so its mean needn't be the difference of the mean levels. A carrier counts as spread if under about half of it lies in a sphere of 15 atoms' volume. So small a cell can't hold a shallow, hydrogen-like state. A state with no unpaired electron is spin-restricted. Each method has its own state of each charge, which is the lowest that it found before any correction, except that one with a spread carrier has to be 0.7 eV lower to count, and one with a carrier trapped elsewhere 0.5 eV. Charges that weren't tried can be lower, as the film itself can trap further carriers. A bond is any contact within 0.45 Å of the covalent radii's sum that no third atom bridges at over 80°. But two cations, or two anions, that have two N or O neighbours in common count as bonded only if they share a filled orbital near the gap. Formation energies have the Fermi level at the method's own valence edge, and exchange atoms with fcc Co and ω-Zr. They leave out what the glass itself gained, where undoing the defect shows a gain. If the Co held all the change, its formal valence would be the charge plus 4. An atom's spin or share is that in its Voronoi cell. Where a state lists contacts between the film's cations, two that have an N or O neighbour in common appear only if they share a filled orbital near the gap. A real bond can be missing from that list.", "charges_tried": ["+1", "0", "−1", "−2", "−3"], "site": "6 of 6", "place_angstrom": [8.92, 3.3, 9.26], "bonds_of_the_Zr_that_was_there_in_r2scan": "O at 2.06, O at 2.10, O at 2.14, O at 2.15, O at 2.18, O at 2.22, O at 2.53 Å", "the_host_cells_atoms_by_number_of_bonds_in_r2scan": {"O": {"2": 3, "3": 46, "4": 23}, "Zr": {"5": 1, "6": 15, "7": 19, "8": 1}}, "structure_before_relaxing_made_from_the_r2scan_host": {"lattice_angstrom": [[10.994, 0.081, 0.074], [0.081, 10.905, 0.126], [0.074, 0.126, 11.398]], "positions_angstrom": {"O1": [4.86, 6.27, 2.72], "O2": [1.33, 9.78, 9.16], "O3": [1.56, 4.63, 2.19], "O4": [8.63, 9.08, 5.44], "O5": [1.15, 8.59, 0.86], "O6": [3.17, 3.55, 7.18], "O7": [1.29, 1.63, 1.76], "O8": [3.25, 0.79, 4.55], "O9": [8.78, 1.88, 11.35], "O10": [1.94, 6.89, 8.3], "O11": [4.23, 0.2, 7.14], "O12": [4.74, 4.0, 4.58], "O13": [1.36, 8.25, 5.72], "O14": [10.68, 7.02, 3.38], "O15": [9.12, 9.49, 0.29], "O16": [6.85, 5.17, 5.95], "O17": [9.93, 2.84, 2.06], "O18": [4.96, 5.86, 8.53], "O19": [7.55, 9.6, 9.31], "O20": [2.74, 5.62, 5.71], "O21": [7.05, 10.8, 6.62], "O22": [7.15, 7.21, 10.56], "O23": [6.08, 8.7, 4.34], "O24": [2.41, 1.27, 8.63], "O25": [8.53, 10.79, 3.04], "O26": [8.61, 3.41, 7.22], "O27": [5.68, 0.13, 3.44], "O28": [7.58, 5.42, 1.07], "O29": [0.25, 1.06, 4.26], "O30": [7.29, 3.99, 10.38], "O31": [9.87, 10.48, 9.27], "O32": [3.7, 9.11, 5.3], "O33": [3.99, 8.4, 8.26], "O34": [10.1, 6.32, 1.08], "O35": [4.88, 6.81, 5.82], "O36": [9.74, 4.17, 11.08], "O37": [2.22, 6.03, 0.09], "O38": [5.79, 3.35, 7.77], "O39": [5.4, 1.76, 5.48], "O40": [8.26, 4.4, 3.23], "O41": [3.13, 10.69, 11.05], "O42": [10.56, 3.95, 4.82], "O43": [4.65, 7.76, 10.76], "O44": [3.84, 3.52, 2.21], "O45": [0.65, 4.57, 8.17], "O46": [1.56, 3.14, 10.99], "O47": [7.77, 1.54, 8.84], "O48": [0.28, 0.12, 0.01], "O49": [0.97, 2.34, 6.91], "O50": [8.19, 2.13, 5.07], "O51": [9.76, 0.25, 6.69], "O52": [10.43, 7.45, 10.1], "O53": [6.68, 10.76, 0.66], "O54": [9.17, 5.47, 8.89], "O55": [4.88, 5.27, 11.4], "O56": [10.93, 6.08, 6.26], "O57": [7.51, 7.74, 2.2], "O58": [3.2, 4.48, 9.71], "O59": [2.13, 3.36, 4.54], "O60": [9.99, 8.19, 7.39], "O61": [2.49, 6.91, 3.2], "O62": [8.65, 6.5, 4.8], "O63": [4.62, 2.54, 10.69], "O64": [10.85, 9.64, 4.29], "O65": [10.77, 2.22, 9.39], "O66": [2.59, 9.57, 2.97], "O67": [6.43, 2.47, 2.07], "O68": [5.2, 10.3, 9.78], "O69": [3.85, 0.82, 1.68], "O70": [1.78, 10.8, 6.7], "O71": [5.13, 8.7, 1.71], "O72": [6.96, 8.06, 7.41], "Zr73": [1.81, 3.17, 8.94], "Zr74": [4.86, 4.76, 6.45], "Zr75": [8.81, 6.31, 2.68], "Zr76": [0.59, 2.77, 3.28], "Zr77": [10.78, 2.15, 0.3], "Zr78": [8.27, 11.0, 10.63], "Zr79": [2.06, 10.68, 1.35], "Zr80": [8.59, 9.63, 7.56], "Zr81": [4.85, 0.69, 11.36], "Zr82": [5.99, 8.37, 9.26], "Zr83": [1.09, 4.3, 6.12], "Zr84": [1.01, 6.73, 1.73], "Zr85": [5.31, 10.55, 5.5], "Zr86": [2.97, 1.64, 6.38], "Zr87": [1.74, 10.13, 4.79], "Zr88": [10.83, 6.56, 8.28], "Zr89": [9.38, 0.24, 4.6], "Zr90": [4.16, 8.17, 3.35], "Zr91": [8.58, 4.17, 5.24], "Zr92": [4.9, 2.08, 3.3], "Zr93": [6.91, 7.29, 5.61], "Zr94": [7.09, 1.93, 6.89], "Zr95": [8.93, 6.11, 10.81], "Zr96": [6.99, 9.75, 2.47], "Zr97": [0.28, 0.51, 7.99], "Zr98": [10.95, 9.33, 10.79], "Zr99": [10.35, 7.87, 5.25], "Zr100": [8.01, 3.36, 1.32], "Zr101": [3.33, 10.3, 8.94], "Zr102": [2.94, 4.11, 0.49], "Zr103": [3.01, 7.53, 6.56], "Zr104": [3.26, 4.99, 3.58], "Zr105": [5.44, 4.09, 9.67], "Zr106": [3.37, 6.56, 9.74], "Zr107": [5.81, 6.78, 0.9], "Co108": [8.92, 3.3, 9.26]}}, "gap_in_hse06_ev": 5.24, "gap_in_r2scan_ev": 4.07, "levels": [{"charges": "+1/0", "above_valence_edge_in_hse06_ev": 1.87, "below_conduction_edge_in_hse06_ev": 3.37, "above_valence_edge_in_r2scan_ev": 0.04, "notes_on_hse06": ["Here a carrier lies mainly on the film's atoms beyond the defect's first neighbours at charge +1, in a trap that the film has anyway or that the defect made."]}, {"charges": "0/−1", "above_valence_edge_in_hse06_ev": 1.2, "below_conduction_edge_in_hse06_ev": 4.04, "above_valence_edge_in_r2scan_ev": 1.1}, {"charges": "−1/−2", "above_valence_edge_in_hse06_ev": 2.18, "below_conduction_edge_in_hse06_ev": 3.06, "above_valence_edge_in_r2scan_ev": 1.84}, {"charges": "−2/−3", "above_valence_edge_in_hse06_ev": 4.95, "below_conduction_edge_in_hse06_ev": 0.29, "above_valence_edge_in_r2scan_ev": 3.72}, {"charges": "+1/−1", "above_valence_edge_in_hse06_ev": 1.53, "below_conduction_edge_in_hse06_ev": 3.71, "above_valence_edge_in_r2scan_ev": 0.57, "notes_on_hse06": ["Here a carrier lies mainly on the film's atoms beyond the defect's first neighbours at charge +1, in a trap that the film has anyway or that the defect made."]}], "vertical_levels": [{"from_charge": "0", "to_charge": "−1", "above_valence_edge_in_hse06_ev": 2.56, "below_conduction_edge_in_hse06_ev": 2.68}, {"from_charge": "−1", "to_charge": "0", "above_valence_edge_in_hse06_ev": 0.1, "below_conduction_edge_in_hse06_ev": 5.14}, {"from_charge": "−1", "to_charge": "−2", "above_valence_edge_in_hse06_ev": 3.56, "below_conduction_edge_in_hse06_ev": 1.68}, {"from_charge": "−2", "to_charge": "−1", "above_valence_edge_in_hse06_ev": 1.01, "below_conduction_edge_in_hse06_ev": 4.23}, {"from_charge": "−3", "to_charge": "−2", "above_valence_edge_in_hse06_ev": 3.57, "below_conduction_edge_in_hse06_ev": 1.67}], "u_by_charge_in_hse06_ev": {"−1": 0.99, "−2": 2.76}, "states_in_hse06": [{"charge": "+1", "unpaired_electrons": 4, "carriers": "some trapped elsewhere in the film", "lowest_of_the_charges_tried_at_fermi_levels": "below 1.53 eV", "formation_energy_in_r2scan_ev": 9.15, "correction_included_in_hse06_ev": -0.03, "bonds_of_the_added_Co": "O at 1.83, O at 1.91, O at 1.98, O at 2.03, O at 2.09 Å", "new_bonds_between_anions": ["O39–O50 at 1.45 Å"], "atoms_with_most_spin": [{"atom": "Co108", "spin": 3.18}, {"atom": "O26", "spin": 0.23, "from_the_added_atom_angstrom": 1.8, "bonds": "Co at 1.83, Zr at 2.06, Zr at 2.36 Å"}, {"atom": "O36", "spin": 0.22, "from_the_added_atom_angstrom": 1.9, "bonds": "Co at 1.91, Zr at 2.13, Zr at 2.36, Zr at 2.54 Å"}, {"atom": "O54", "spin": 0.12, "from_the_added_atom_angstrom": 2.0, "bonds": "Co at 1.98, Zr at 2.02, Zr at 2.05 Å"}], "trapped_pairs": [{"what": "two holes, in a new bond", "mainly_on": [{"atom": "O39", "from_the_added_atom_angstrom": 4.8, "bonds": "O at 1.45, Zr at 2.18, Zr at 2.30 Å"}, {"atom": "O50", "from_the_added_atom_angstrom": 4.4, "bonds": "O at 1.45, Zr at 2.18, Zr at 2.32, Zr at 2.35 Å"}]}], "other_minima": [{"uncorrected_energy_over_this_in_hse06_ev": 0.86, "unpaired_electrons": 2}, {"uncorrected_energy_over_this_in_hse06_ev": 1.12, "unpaired_electrons": 4}, {"uncorrected_energy_over_this_in_hse06_ev": 1.05, "unpaired_electrons": 2}, {"uncorrected_energy_over_this_in_hse06_ev": 1.43, "unpaired_electrons": 2, "carriers": "on or beside the defect"}, {"uncorrected_energy_over_this_in_hse06_ev": 1.45, "unpaired_electrons": 4, "carriers": "on or beside the defect"}], "unpaired_electrons_tried_in_either_method": [0, 2, 4], "starts": {"HSE06": 8, "r²SCAN": 21}, "largest_force_ev_per_angstrom": 0.038, "relaxed_positions_of_atoms_that_moved_over_0.15_angstrom": {"O8": [3.78, 1.02, 4.66], "O9": [8.85, 1.75, 11.54], "O11": [4.26, 0.35, 7.08], "O12": [4.67, 3.8, 4.71], "O15": [9.25, 9.41, 0.27], "O17": [10.01, 3.08, 1.9], "O19": [7.66, 9.44, 9.38], "O21": [7.02, 10.97, 6.53], "O26": [8.81, 3.41, 7.34], "O27": [5.87, 0.23, 3.55], "O30": [7.19, 3.88, 10.61], "O36": [9.76, 4.19, 10.77], "O39": [6.98, 2.62, 5.07], "O45": [0.48, 4.56, 8.24], "O47": [7.62, 1.18, 8.94], "O52": [10.58, 7.45, 10.14], "O54": [9.16, 5.77, 8.8], "O67": [6.45, 2.44, 1.91], "O70": [1.73, 10.93, 6.54], "O72": [6.84, 8.21, 7.34], "Zr88": [10.89, 6.72, 8.27], "Zr89": [9.38, 0.08, 4.57], "Zr91": [8.42, 4.25, 5.17], "Zr92": [4.94, 2.08, 3.12], "Zr94": [7.34, 1.97, 7.25], "Zr100": [7.98, 3.33, 1.1], "Co108": [9.69, 3.86, 8.89]}}, {"charge": "0", "unpaired_electrons": 3, "carriers": "on or beside the defect", "formation_energy_in_r2scan_ev": 9.19, "bonds_of_the_added_Co": "O at 1.71, O at 1.82, O at 1.85, O at 1.95, O at 2.06 Å", "atoms_with_most_spin": [{"atom": "Co108", "spin": 2.37}, {"atom": "O26", "spin": 0.45, "from_the_added_atom_angstrom": 1.7, "bonds": "Co at 1.71, Zr at 2.38, Zr at 2.46 Å"}, {"atom": "O45", "spin": 0.12, "from_the_added_atom_angstrom": 2.1, "bonds": "Zr at 2.05, Co at 2.06, Zr at 2.16, Zr at 2.21 Å"}], "other_minima": [{"uncorrected_energy_over_this_in_hse06_ev": -0.08, "unpaired_electrons": 3, "carriers": "some trapped elsewhere in the film"}, {"uncorrected_energy_over_this_in_hse06_ev": 0.26, "unpaired_electrons": 5}, {"uncorrected_energy_over_this_in_hse06_ev": 0.43, "unpaired_electrons": 1}, {"uncorrected_energy_over_this_in_hse06_ev": 0.58, "unpaired_electrons": 5, "carriers": "some trapped elsewhere in the film"}], "unpaired_electrons_tried_in_either_method": [1, 3, 5], "starts": {"HSE06": 5, "r²SCAN": 19}, "largest_force_ev_per_angstrom": 0.038, "relaxed_positions_of_atoms_that_moved_over_0.15_angstrom": {"O4": [8.59, 8.96, 5.51], "O9": [8.78, 1.84, 11.54], "O17": [9.97, 3.17, 1.85], "O19": [7.63, 9.45, 9.41], "O25": [8.42, 10.81, 3.19], "O26": [8.91, 3.36, 7.48], "O29": [0.02, 1.22, 4.18], "O30": [7.34, 4.04, 10.66], "O36": [9.97, 4.19, 10.65], "O47": [7.55, 1.18, 8.78], "O50": [8.2, 2.21, 5.28], "O54": [9.18, 5.58, 8.77], "O63": [4.81, 2.45, 10.63], "O64": [10.84, 9.71, 4.43], "Zr76": [0.5, 2.88, 3.19], "Zr88": [10.93, 6.69, 8.29], "Zr94": [7.09, 1.88, 7.05], "Zr105": [5.62, 4.08, 9.77], "Co108": [9.75, 3.83, 8.88]}}, {"charge": "−1", "unpaired_electrons": 4, "carriers": "on or beside the defect", "lowest_of_the_charges_tried_at_fermi_levels": "above 1.53 eV and below 2.18 eV", "formation_energy_in_r2scan_ev": 10.29, "correction_included_in_hse06_ev": 0.16, "bonds_of_the_added_Co": "O at 1.79, O at 1.93, O at 1.99, O at 2.04, O at 2.09 Å", "atoms_with_most_spin": [{"atom": "Co108", "spin": 3.15}, {"atom": "O26", "spin": 0.3, "from_the_added_atom_angstrom": 1.8, "bonds": "Co at 1.79, Zr at 2.18, Zr at 2.30 Å"}, {"atom": "O36", "spin": 0.18, "from_the_added_atom_angstrom": 1.9, "bonds": "Co at 1.93, Zr at 2.09, Zr at 2.28, Zr at 2.74 Å"}, {"atom": "O54", "spin": 0.12, "from_the_added_atom_angstrom": 2.0, "bonds": "Co at 1.99, Zr at 2.04, Zr at 2.05 Å"}], "other_minima": [{"uncorrected_energy_over_this_in_hse06_ev": 0.06, "unpaired_electrons": 4}, {"uncorrected_energy_over_this_in_hse06_ev": 0.2, "unpaired_electrons": 2}, {"uncorrected_energy_over_this_in_hse06_ev": 0.56, "unpaired_electrons": 0}], "unpaired_electrons_tried_in_either_method": [0, 2, 4], "starts": {"HSE06": 4, "r²SCAN": 17}, "largest_force_ev_per_angstrom": 0.038, "relaxed_positions_of_atoms_that_moved_over_0.15_angstrom": {"O4": [8.57, 8.92, 5.52], "O9": [8.79, 1.78, 11.56], "O17": [9.96, 3.16, 1.87], "O19": [7.63, 9.43, 9.4], "O25": [8.44, 10.74, 3.18], "O26": [8.72, 3.37, 7.36], "O29": [0.02, 1.22, 4.16], "O30": [7.15, 3.83, 10.72], "O36": [9.77, 4.17, 10.71], "O45": [0.49, 4.53, 8.21], "O47": [7.54, 1.15, 8.78], "O54": [9.16, 5.75, 8.78], "O59": [2.04, 3.46, 4.46], "O64": [10.83, 9.72, 4.45], "Zr76": [0.49, 2.89, 3.18], "Zr88": [10.9, 6.71, 8.28], "Zr94": [7.12, 1.92, 7.05], "Zr100": [7.89, 3.31, 1.23], "Co108": [9.67, 3.83, 8.81]}}, {"charge": "−2", "unpaired_electrons": 3, "carriers": "on or beside the defect", "lowest_of_the_charges_tried_at_fermi_levels": "above 2.18 eV and below 4.95 eV", "formation_energy_in_r2scan_ev": 12.13, "correction_included_in_hse06_ev": 0.5, "bonds_of_the_added_Co": "O at 2.00, O at 2.06, O at 2.15, O at 2.17, O at 2.26 Å", "atoms_with_most_spin": [{"atom": "Co108", "spin": 2.75}], "unpaired_electrons_tried_in_either_method": [1, 3], "starts": {"HSE06": 1, "r²SCAN": 18}, "largest_force_ev_per_angstrom": 0.027, "relaxed_positions_of_atoms_that_moved_over_0.15_angstrom": {"O9": [8.77, 1.77, 11.57], "O47": [7.62, 1.28, 8.81], "O63": [4.77, 2.45, 10.62], "Co108": [9.04, 3.56, 9.13]}}, {"charge": "−3", "unpaired_electrons": 2, "carriers": "on or beside the defect", "lowest_of_the_charges_tried_at_fermi_levels": "above 4.95 eV", "formation_energy_in_r2scan_ev": 15.85, "correction_included_in_hse06_ev": 0.98, "bonds_of_the_added_Co": "O at 2.02, O at 2.04, O at 2.05, O at 2.24 Å", "atoms_with_most_spin": [{"atom": "Co108", "spin": 2.03}], "other_minima": [{"uncorrected_energy_over_this_in_hse06_ev": -0.16, "unpaired_electrons": 4, "carriers": "some trapped elsewhere in the film"}], "unpaired_electrons_tried_in_either_method": [0, 2, 4], "starts": {"HSE06": 2, "r²SCAN": 16}, "largest_force_ev_per_angstrom": 0.038, "relaxed_positions_of_atoms_that_moved_over_0.15_angstrom": {"O9": [8.82, 1.71, 11.59], "O17": [9.97, 2.99, 2.0], "O19": [7.61, 9.46, 9.36], "O21": [7.14, 10.78, 6.49], "O24": [2.64, 1.33, 8.59], "O26": [8.41, 3.43, 7.22], "O30": [7.09, 3.65, 10.73], "O38": [5.63, 3.28, 7.74], "O47": [7.51, 1.21, 8.81], "O52": [10.6, 7.42, 10.17], "O54": [9.17, 5.73, 8.82], "O59": [2.05, 3.47, 4.45], "O65": [11.06, 2.07, 9.45], "Co108": [8.39, 3.87, 9.2]}}]}